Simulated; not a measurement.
{"formula": "PtO2", "space_group": "R-3m", "property": "effective masses", "method": {"name": "r²SCAN+rVV10 without spin–orbit coupling or phonons, as the bare bands' conductivity masses, averaged over each edge's carriers at 300 K", "program": "The DFT code and BoltzTraP2 26.3.1", "known_error": "We have no test on the edges of a gap that may lie between d levels, whose masses depend strongly on the functional."}, "notes": ["A carrier's mass is the harmonic mean over directions.", "The distance to the next band is the least at one k-point, among the states within 0.1 eV of the edge.", "Spin–orbit coupling on its heavy atoms can change the masses markedly.", "Coordinates of k are in the reciprocal axes of the conventional cell.", "The remaining notes are on the crystal's structure and ground state.", "In our tests on compounds of Rh, Ir, Pd, Pt or Au with oxygen or a halogen, the gap in r²SCAN+rVV10 was typically 30 to 50% narrower than HSE06's, which may itself be too wide."], "caution": "Some of these results are doubtful; see the notes after them.", "values": {"electron_mass_mₑ": 1.3, "electron_masses_by_direction_mₑ": {"in the ab plane": 1.1, "along c": 1.8}, "electron_density_of_states_mass_mₑ": 4.4, "effective_density_of_conduction_states_at_300_K_per_cm3": 2.3e+20, "conduction_bottom_at": "near k = (0, 0.33, 1.02)", "distance_to_the_next_conduction_band_eV": 1.21, "hole_mass_mₑ": 3.0, "hole_masses_by_direction_mₑ": {"in the ab plane": 2.6, "along c": 4.1}, "hole_density_of_states_mass_mₑ": 9.2, "effective_density_of_valence_states_at_300_K_per_cm3": 7e+20, "valence_top_at": "near k = (0.12, 0.01, 1.49)", "distance_to_the_next_valence_band_eV": 1.37}, "structure": {"cell": {"a": 3.109, "c": 14.504}, "sites": [["Pt", "3a", 0, 0, 0], ["O", "6c", 0, 0, 0.3983]], "relaxed_in": "r²SCAN+rVV10", "starting_structure": "a calculated one from the Alexandria database"}, "ground_state": {"method": "r²SCAN+rVV10", "program": "dft", "energy_above_hull_meV_per_atom": 116, "magnetic_order": "none"}, "notes_on_the_results": {"notes": ["The gap of these bands, 1.78 eV, is well under HSE06's with spin–orbit coupling, 3.19, so their edges may be other states than the real ones, or have other shapes.", "The remaining notes are on the crystal's structure and ground state.", "The crystal lies 116 meV per atom above another structure of this formula, a measured one (COD 1530633) in space group Pnnm."]}, "run_times": {"this_property": ["r²SCAN+rVV10 single point with band energies, 6 runs (3 atoms, 256 k-points): from 4 s (bands at 2 k-points) to 7 s (bands at 320 k-points) on 4 vCPUs (AMD EPYC), summing to 34 s.", "BoltzTraP2, band interpolation and Boltzmann transport (3 atoms, 2 bands, 634 irreducible k-points): 12 s on 4 vCPUs (AMD EPYC).", "Together these used 3.1 vCPU-minutes."]}}